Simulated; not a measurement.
{"formula": "NdPt", "space_group": "Cmcm", "property": "Bader charges", "method": {"name": "r²SCAN, with Bader's analysis of the density", "program": "our DFT code", "known_error": "In our tests on ten compounds of lanthanides with 4f in the core, our DFT code's charge on the lanthanide was 0.03 to 0.08 e higher than VASP's, and no other element's differed by more."}, "notes": ["A Bader charge is not an oxidation state: in a salt it's usually smaller, and in an alloy it also counts how the atoms share the space.", "Our own script averages the atoms' charges, and gives any maximum of the density on a bond between two like atoms of a non-metal or metalloid to those atoms.", "Electrons between the atoms, as in an electride, count as an atom's unless the density has a maximum there.", "The values leave out spin–orbit coupling.", "The remaining notes are on the crystal's structure and ground state.", "A real form can lie above another if it is made at high pressure or temperature. DFT can also misrank two forms, as r²SCAN puts rutile above anatase, and hcp Co above bcc.", "Nd is calculated as trivalent, with its 4f electrons held in the core, so their moment and levels are left out. Its PAW file is pslibrary's, regenerated with an added f projector that was set by agreement with VASP.", "The ground state's values with spin–orbit coupling are our DFT code's without it, plus the changes that VASP finds in r²SCAN, since our DFT code can't add it with our PAW files that hold 4f electrons in the core."], "caution": "The crystal's structure or ground state is in some doubt; see the notes after the results.", "structure": {"cell": {"a": 3.915, "b": 10.852, "c": 4.538}, "sites": [["Nd", "4c", 0, 0.1372, 0.25], ["Pt", "4c", 0, 0.4124, 0.25]], "relaxed_in": "r²SCAN", "starting_structure": "a measured one from the Crystallography Open Database"}, "values": {"mean_charges_e": {"Nd": 1.56, "Pt": -1.56}, "mean_basin_volumes_Å3": {"Nd": 19.7, "Pt": 28.5}}, "ground_state": {"method": "r²SCAN", "program": "our DFT code", "energy_above_hull_meV_per_atom": 6, "magnetic_order_without_4f_moments": "none"}, "notes_on_the_results": {"notes": ["The remaining notes are on the crystal's structure and ground state.", "The crystal lies 6 meV per atom above another structure of this formula, one from the Materials Project in space group Pnma."]}, "run_times": {"this_property": ["Our DFT code, r²SCAN single point with Bader charges (4 atoms, 2,160 k-points): 25 s on 4 vCPUs (AMD EPYC)."]}}